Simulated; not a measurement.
{"title": "A matched pair for the selective deposition of HfO₂: Hf(NMe₂)₄, with hexyne as the inhibitor, on Pt(111) and on HfO₂", "precursor": "Hf(NMe₂)₄ [tetrakis(dimethylamido)hafnium]", "inhibitor": "hexyne [3-hexyne]", "co-reactant": "H₂O [water]", "series": ["Selective deposition: Hf(NMe₂)₄ [tetrakis(dimethylamido)hafnium], after hexyne [3-hexyne], on two surfaces. The first is each member in turn, and the second is amorphous HfO₂ with 6.7 OH per nm²", "Selective deposition: Hf(NMe₂)₄ [tetrakis(dimethylamido)hafnium], after each inhibitor, on two surfaces. The first is bare Pt(111), and the second is amorphous HfO₂ with 6.7 OH per nm²"], "method": "Plane-wave PAW DFT, on periodic slabs. Learned potentials quenched any glass and proposed the poses and paths, and r²SCAN+rVV10 refined the lowest, so it gives the structures, bond lengths and charges. The other functionals' energies are single points on those structures, with hybrids only where the slab has a gap. A lower pose or path may exist, and only a few sorts of first reaction were searched. On a layer those were up to three sorts at what is left of the surface, and one attack on the inhibitor.", "known_errors": "Such calculations failed our test of whether they predict a measured selectivity. A kinetic rule, which we fixed beforehand, turned their energies into a call of growth on one surface, on the other, or with no selectivity. It was right for 22 of 50 published cases (44%), where always saying “no selectivity” is right for 25. Of the 25 selective cases it got 6 and had 3 backwards, and it called 9 of the other 25 selective. Where all the functionals agreed it was right for 19 of 38. On 24 further cases it got 11, as does that same guess. This tests the slabs, the energies and that rule together, and says nothing of any one energy's accuracy. The simpler comparisons of rates that are given here weren't tested themselves, and neither they nor the methods' agreement should be read as a forecast of whether or where a film grows. Each surface is one small, ideal patch, which is taken to stay as it is. A rate is that of the most reactive site that was found, however scarce, so a face with few such sites can seem as reactive as one with many. Steps, grain boundaries, dirt, later reactions, the precursor's decomposition in the gas and the growth of nuclei are left out, so a ratio of first steps' rates isn't a film's selectivity. This method's transition states missed our check against measurements: r²SCAN+rVV10 put 18 of 19, mostly of small molecules on silicon and metals, lower against the gas than experiments do, and was off by 0.38 eV on average (76% of their mean size, or 3.7 decades in a rate at 250 °C), and rev-vdW-DF2 by 0.30 eV (59%). A second check judged r²SCAN+rVV10's mean errors by pass marks that we fixed beforehand. Its measurements are mostly of small molecules, and its desorptions mostly of weakly bound ones, near 200 K. The 55 free-energy barriers to desorption from metals were 22% off, mostly too high, which passes, but is no better than guessing one value for all (rev-vdW-DF2 was 30% off, mostly too low, and misses). Without Au and Ag r²SCAN+rVV10's error is 32%, which would miss. The 31 on bare oxides and graphite were 18% off, which passes (rev-vdW-DF2 was 29% off, and misses). The 20 prefactors of desorption were 1.5 decades off, mostly too high, which only just passes, but is no better than guessing one value for all. The 16 free-energy barriers to a first reaction on metals were 26% off, mostly too low, which misses (rev-vdW-DF2 was 26% off, mostly too low, and misses). The 14 free-energy barriers to a layer's decomposition on metals were 51% off, mostly too high, which misses, and is no better than guessing one value for all (rev-vdW-DF2 was 50% off, and misses). The worst was four times too high, in a perfect layer that left its fragments no free site, and 3 more layers gave no value. The 10 chances that a precursor reacts at a collision were 4.2 decades off, too high in 8, which misses, and is no better than guessing one value for all (rev-vdW-DF2 was 4.0 decades off, too high in 8, and misses). About half of those references are our estimates from the dose that saturates a face, whereas the calculation is for its best site. The 12 chances that H₂ or CH₄ reacts at a collision with a metal were 1.6 decades off, too high in 12, which passes (rev-vdW-DF2 was 1.0 decades off, too high in 10, and passes). The 43 full layers' densities were 27% off, which misses. On metals the outcome was right for 42 of 43 molecules that react on heating, and 18 of 27 that leave whole, which misses. Another 5 of its slowest cases hadn't ended. No rate was checked for a precursor of Mo, Ru or Hf, on a native oxide, or for any precursor on a layer.", "definitions": "Energies are electronic ones, in eV, with no zero-point term. A binding energy, a top and a reaction energy count from the surface and the molecule apart, and are negative where they lie lower. A reaction's top is its highest saddle, or what stands in for one, and its products may lie higher still. Its barrier is that top above the whole molecule's bound state, as it's given. No barrier was searched between that state and the gas or a path's start, so the desorption barrier is taken as the binding's size. A reaction's values are those of the site where its path was followed, and its product may lie lower at another. A table of the fastest reaction's rates takes each method's own fastest at each temperature. But on a layer each reaction's way in from the gas was followed too, and gives the top where it's the harder step. A layer's loss counts from the intact layer, with any co-reactant apart. It's that of one of the better-held molecules, so a weaker one may go sooner, and the last ones later. A method that has no value for it is given r²SCAN+rVV10's in the fates. Those and the uptakes are a freshly dosed layer's, before any co-reactant. A star marks what is bound to the surface, and ·H a molecule or ligand that has taken up a hydrogen.", "rates": {"about": "Rates are by transition-state theory, from each named method's energies on r²SCAN+rVV10's structures, with a value for each temperature. The spread is the range of the methods' logarithms. rev-vdW-DF2 and optB88-vdW are close kin, so their agreement shows little. Gases are ideal, with their translation, rigid rotation, symmetry number and spin. Calculated vibrations are r²SCAN+rVV10's harmonic ones, of the whole molecule and of the surface's light atoms that it engages. A small imaginary one counts as real, and any under 50 cm⁻¹ is raised to that. Estimated vibrations come from a rule of ours, which turns a gas's rigid motions into soft vibrations and is fitted to calculated ones, so their prefactors are only typical ones. On 919 calculated states, most of them outside that fit, it misses the free energy's thermal part by 12% on average (about 13-fold in a rate at 280 °C), and by far more with bulky ligands, so it's shifted to match a like calculated state where there is one. For a bulky precursor that is bonded or reacting on an insulator's layer, that shift instead comes from fits of ours to how tightly its structure is held, made on about 4,000 calculated states. With each face left out in turn, they miss those states' thermal part by 5% on average (about threefold in a rate at 250 °C). They're less sure in the most crowded states, and at a top that is no saddle. On a conductor's layer the same fits are used, and are less sure, since they were made on insulators. They're corrected there by half of their mean miss on the clean face, for that precursor or else for others. Every site is taken to cover 0.2 nm², to match the calculated one, to ignore its neighbours and to trap each molecule that strikes it while it's empty. Desorption follows from that by detailed balance. “At once” marks a constant over kT/h, about 10¹³ s⁻¹, where this theory fails and no spread is given. A reaction's rate is how fast an unreacted site is converted for good, if that were its only reaction. A product can fall back until its by-product leaves, or until a further step uses it up, which is assumed to take a second. Only the time that a site spends unreacted is counted, so a rate can exceed that step's. A layer's group that leaves as a molecule counts as lost only once it's in the gas. An H atom that splits off an arriving molecule on a metal is assumed not to return. The rate includes the wait for a molecule, so it can't exceed the collisions, and methods that all reach that limit may still differ on the barrier. Tunnelling, other conformers and a weakly bound molecule's free gliding are left out, so the spread isn't the whole error. These are single steps on an ideal face, and not rates of growth.", "celsius": [150, 250, 350], "pressures_Pa": {"precursor": 10, "inhibitor": 100, "co-reactant": 100}}, "surfaces": {"Pt(111)": {"is": "bare Pt(111)", "work_function_eV": {"r²SCAN+rVV10": 5.82}}, "HfO₂": {"is": "amorphous HfO₂ with 6.7 OH per nm²", "note": "This is one patch of 1.2 nm² of one glass, whose sites differ from each other and from other patches'.", "slab's_band_edges_from_the_vacuum_eV": {"r²SCAN+rVV10": {"highest_filled": -5.69, "lowest_empty": -1.4}, "HSE06-D3(BJ)": {"highest_filled": -6.39, "lowest_empty": -1.07}}}}, "precursor_on_the_clean_surfaces": {"Pt(111)": {"cell": "1.07 nm², 64 atoms before the gas, 3×3 k-points and 570 eV", "doubts": ["Some of these results are doubtful; see the notes after them."], "whole_molecule": {"held_by": "4 bonds between its Hf and the face's Pt and 2 bonds between its N and the face's Pt", "shortest_distances_Å": {"its Hf to the face's Pt": 2.8, "its N to the face's Pt": 2.09}, "its_most_stretched_bond": "Hf–N, by 15%", "bader_charge_of_the_bound_molecule_e": 0.65, "binding_energy_eV": {"r²SCAN+rVV10": -4.27, "rev-vdW-DF2": -3.48, "optB88-vdW": -3.66, "spread": "0.79 eV (19%)"}, "vibrations": "calculated", "desorption": {"log10_rate_constant_per_second": {"r²SCAN+rVV10": [-26.0, -16.5, -10.0], "rev-vdW-DF2": [-16.6, -8.9, -3.7], "optB88-vdW": [-18.7, -10.6, -5.1], "spread": [9.4, 7.6, 6.3]}}}, "fastest_reaction_by_r²SCAN+rVV10_at_250_C": {"equation": "Hf(NMe₂)₄ → C₈H₂₃HfN₄* + H*, by C–H scission", "doubts": ["Some of these results are doubtful; see the notes after them."], "sort": "scission of one of its C–H bonds", "lengths_at_its_top_Å": {"C–H, parting": 1.72}, "bader_charge_of_the_gas's_atoms_at_its_end_e": 0.57, "barrier_eV": {"r²SCAN+rVV10": 0.75, "rev-vdW-DF2": 0.72, "optB88-vdW": 0.75, "spread": "0.03 eV (4%)"}, "reaction_energy_eV": {"r²SCAN+rVV10": -4.41, "rev-vdW-DF2": -3.47, "optB88-vdW": -3.49, "spread": "0.94 eV (21%)"}, "vibrations": "calculated", "notes_on_the_results": {"doubts": ["By r²SCAN+rVV10 at 250 °C its H could return within a second, so its rate holds only if that H is carried off.", "Its reaction energy is that of a lower form of the product, to which no way was calculated."]}}, "log10_rate_of_the_fastest_reaction_per_site_per_second": {"r²SCAN+rVV10": [4.1, 4.1, 4.0], "rev-vdW-DF2": [4.1, 4.1, 4.0], "optB88-vdW": [4.1, 4.1, 4.0], "spread": [0.0, 0.0, 0.0]}, "other_reactions": [{"equation": "Hf(NMe₂)₄ → Hf(NMe₂)₃* + NMe₂*", "doubts": ["Some of these results are doubtful; see the notes after them."], "r²SCAN+rVV10": {"reaction_energy_eV": -3.76}, "notes_on_the_results": {"doubts": ["At 250 °C its product mostly falls back.", "One of its bonds parts where no saddle was located, so its saddle is that of another stage.", "On its path the molecule comes near its periodic image, so the values include that contact.", "Its reaction energy is that of a lower form of the product, to which no way was calculated."]}}], "notes_on_the_results": {"doubts": ["The program warned of the electronic state or energy of the bound molecule (unconfirmed nonmagnetic state)."]}}, "HfO₂": {"cell": "1.19 nm², 105 atoms before the gas, 1×1 k-points and 540 eV", "doubts": ["Some of these results are doubtful; see the notes after them."], "whole_molecule": {"held_by": "1 bond between its Hf and the face's O, 1 bond between its N and the face's Hf and 1 hydrogen bond between its N and the face's H", "shortest_distances_Å": {"its Hf to the face's O": 2.13, "its N to the face's Hf": 2.33, "its N to the face's H": 1.88}, "its_most_stretched_bond": "Hf–N, by 11%", "bader_charge_of_the_bound_molecule_e": 0.07, "binding_energy_eV": {"r²SCAN+rVV10": -2.19, "rev-vdW-DF2": -1.83, "optB88-vdW": -2.14, "HSE06-D3(BJ)": -2.18, "ωB97M-V": -2.24, "spread": "0.41 eV (19%)"}, "vibrations": "calculated", "desorption": {"log10_rate_constant_per_second": {"r²SCAN+rVV10": [-2.5, 2.2, 5.5], "rev-vdW-DF2": [1.7, 5.7, 8.3], "optB88-vdW": [-1.9, 2.7, 5.9], "HSE06-D3(BJ)": [-2.4, 2.3, 5.5], "ωB97M-V": [-3.2, 1.7, 5.0], "spread": [4.9, 4.0, 3.3]}}}, "fastest_reaction_by_r²SCAN+rVV10_at_250_C": {"equation": "O–H* + Hf(NMe₂)₄ → O–Hf(NMe₂)₃* + HNMe₂", "doubts": ["Some of these results are doubtful; see the notes after them."], "sort": "exchange of its NMe₂ with the face's O–H", "lengths_at_its_top_Å": {"O–H, parting": 1.1, "H–N, forming": 1.5, "Hf–O, forming": 2.56}, "barrier_eV": {"r²SCAN+rVV10": 0.13, "rev-vdW-DF2": 0.16, "optB88-vdW": 0.12, "HSE06-D3(BJ)": 0.13, "ωB97M-V": 0.11, "spread": "0.05 eV (38%)"}, "desorption_barrier_of_the_by_product_eV": {"r²SCAN+rVV10": 1.08, "rev-vdW-DF2": 0.94, "optB88-vdW": 1.08, "HSE06-D3(BJ)": 0.92, "ωB97M-V": 1.17, "spread": "0.25 eV (23%)"}, "vibrations": "calculated and estimated", "notes_on_the_results": {"doubts": ["Another proposed path, which might be lower, came to nothing in DFT."]}}, "log10_rate_of_the_fastest_reaction_per_site_per_second": {"r²SCAN+rVV10": [4.1, 4.1, 4.0], "rev-vdW-DF2": [4.1, 4.1, 3.9], "optB88-vdW": [4.1, 4.1, 4.0], "HSE06-D3(BJ)": [4.1, 4.1, 4.0], "ωB97M-V": [4.1, 4.1, 4.0], "spread": [0.0, 0.0, 0.1]}, "other_reactions": [{"equation": "Hf(NMe₂)₄ → HfC₈H₂₄N₄(H)*, with what it took from the face in brackets", "no_result": "DFT followed it, but its top, its product or its rate was unsound, so its values are left out. As calculated it wasn't clearly faster than those that are given, though it might be."}, {"equation": "Hf(NMe₂)₄ → Hf(NMe₂)₃* + NMe₂*", "no_result": "DFT followed it, but its top, its product or its rate was unsound, so its values are left out. As calculated it wasn't clearly faster than those that are given, though it might be."}], "notes_on_the_results": {"doubts": ["The face has rearranged under the bound molecule, in that 1 of its Hf–O bonds parted. The binding includes that, and no barrier to it was searched for."]}}}, "inhibitor_on_the_clean_surfaces": {"Pt(111)": {"cell": "1.07 nm², 64 atoms before the gas, 3×3 k-points and 570 eV", "doubts": ["Some of these results are doubtful; see the notes after them."], "whole_molecule": {"held_by": "4 bonds between its C and the face's Pt", "shortest_distances_Å": {"its C to the face's Pt": 2.01}, "its_most_stretched_bond": "C–C, by 16%", "bader_charge_of_the_bound_molecule_e": 0.02, "binding_energy_eV": {"r²SCAN+rVV10": -3.26, "rev-vdW-DF2": -2.85, "optB88-vdW": -2.79, "spread": "0.47 eV (14%)"}, "vibrations": "calculated", "desorption": {"log10_prefactor_per_second_at_250_C": 18.9, "log10_rate_constant_per_second": {"r²SCAN+rVV10": [-19.3, -12.0, -7.1], "rev-vdW-DF2": [-14.4, -8.0, -3.7], "optB88-vdW": [-13.7, -7.5, -3.3], "spread": [5.6, 4.5, 3.8]}}}, "fastest_reaction_by_r²SCAN+rVV10_at_250_C": {"equation": "hexyne → C₆H₉* + H*, by C–H scission", "doubts": ["Some of these results are doubtful; see the notes after them."], "sort": "scission of one of its C–H bonds", "lengths_at_its_top_Å": {"C–H, parting": 1.53}, "bader_charge_of_the_gas's_atoms_at_its_end_e": -0.08, "barrier_eV": {"r²SCAN+rVV10": 0.84, "rev-vdW-DF2": 0.89, "optB88-vdW": 1.02, "spread": "0.18 eV (21%)"}, "top_eV": {"r²SCAN+rVV10": -2.42, "rev-vdW-DF2": -1.95, "optB88-vdW": -1.77, "spread": "0.65 eV (27%)"}, "reaction_energy_eV": {"r²SCAN+rVV10": -3.31, "rev-vdW-DF2": -2.77, "optB88-vdW": -2.6, "spread": "0.71 eV (21%)"}, "vibrations": "calculated", "log10_prefactor_per_second_at_250_C": 12.7, "notes_on_the_results": {"doubts": ["By r²SCAN+rVV10 at 250 °C its H could return within a second, so its rate holds only if that H is carried off.", "Its reaction energy is that of a lower form of the product, to which no way was calculated."]}}, "log10_rate_of_the_fastest_reaction_per_site_per_second": {"r²SCAN+rVV10": [4.2, 5.3, 5.4], "rev-vdW-DF2": [3.6, 5.1, 5.3], "optB88-vdW": [2.1, 4.1, 5.1], "spread": [2.1, 1.2, 0.3]}, "notes_on_the_results": {"doubts": ["The program warned of the electronic state or energy of the bound molecule (unconfirmed nonmagnetic state)."]}}, "HfO₂": {"cell": "1.19 nm², 105 atoms before the gas, 1×1 k-points and 540 eV", "whole_molecule": {"held_by": "no bond or hydrogen bond, going by distances", "shortest_distances_Å": {"its C to the face's Hf": 2.91}, "bader_charge_of_the_bound_molecule_e": 0.02, "binding_energy_eV": {"r²SCAN+rVV10": -0.95, "rev-vdW-DF2": -0.77, "optB88-vdW": -1.01, "HSE06-D3(BJ)": -1.05, "ωB97M-V": -1.04, "spread": "0.28 eV (29%)"}, "vibrations": "calculated", "desorption": {"log10_prefactor_per_second_at_250_C": 17.0, "log10_rate_constant_per_second": {"r²SCAN+rVV10": [6.9, 8.8, 10.1], "rev-vdW-DF2": [9.0, 10.6, 11.6], "optB88-vdW": [6.2, 8.3, 9.6], "HSE06-D3(BJ)": [5.7, 7.9, 9.3], "ωB97M-V": [5.9, 8.0, 9.4], "spread": [3.3, 2.7, 2.3]}}}, "fastest_reaction_by_r²SCAN+rVV10_at_250_C": {"equation": "O–H* + hexyne → O–(hexyne·H)*", "doubts": ["Some of these results are doubtful; see the notes after them."], "sort": "addition of the face's O–H across its C≡C bond", "lengths_at_its_top_Å": {"O–H, parting": 0.99, "O–H, forming": 1.73, "O–C, forming": 2.08}, "bader_charge_of_the_gas's_atoms_at_its_end_e": 0.55, "barrier_eV": {"r²SCAN+rVV10": 1.72, "rev-vdW-DF2": 1.65, "optB88-vdW": 1.7, "HSE06-D3(BJ)": 1.89, "ωB97M-V": 1.97, "spread": "0.32 eV (19%)"}, "top_eV": {"r²SCAN+rVV10": 0.77, "rev-vdW-DF2": 0.88, "optB88-vdW": 0.69, "HSE06-D3(BJ)": 0.84, "ωB97M-V": 0.93, "spread": "0.24 eV (31%)"}, "reaction_energy_eV": {"r²SCAN+rVV10": -1.93, "rev-vdW-DF2": -1.78, "optB88-vdW": -1.92, "HSE06-D3(BJ)": -2.05, "ωB97M-V": -1.83, "spread": "0.27 eV (14%)"}, "vibrations": "calculated", "log10_prefactor_per_second_at_250_C": 10.8, "notes_on_the_results": {"doubts": ["Its top is that of an earlier step, on the one way that DFT traced back from its path's start, and another way might be lower."]}}, "log10_rate_of_the_fastest_reaction_per_site_per_second": {"r²SCAN+rVV10": [-10.8, -8.9, -7.6], "rev-vdW-DF2": [-12.0, -9.9, -8.5], "optB88-vdW": [-9.8, -8.1, -6.9], "HSE06-D3(BJ)": [-11.8, -9.6, -8.2], "ωB97M-V": [-12.8, -10.4, -8.9], "spread": [3.0, 2.3, 2.0]}}}, "inhibitor_layers": {"Pt(111)": {"form": "a layer of C₆H₉ from hexyne, held by C–Pt bonds (hexyne → C₆H₉* + ½ H₂)", "molecules_in_the_cell": 5, "molecules_per_nm2": 3.0, "height_Å": 4.7, "bonds_to_the_face": {"C–Pt": {"for_each_molecule": 5.0, "mean_Å": 2.1}}, "share_of_the_face_hidden_from_above": 0.93, "widest_opening_from_above_Å": 1.5, "widest_opening_with_one_missing_Å": 3.7, "energy_of_adding_the_first_eV": {"r²SCAN+rVV10": -2.93, "rev-vdW-DF2": -2.52, "optB88-vdW": -2.41, "spread": "0.52 eV (18%)"}, "loss_by_H₂O": {"equation": "C₆H₉* + H₂O → hexyne + OH*", "doubts": ["Some of these results are doubtful; see the notes after them."], "top_eV": {"r²SCAN+rVV10": 1.43, "rev-vdW-DF2": 1.53, "optB88-vdW": 1.56, "spread": "0.13 eV (9%)"}, "note": "In r²SCAN+rVV10 its top is crossed far faster than this, and the rate is set by the escape of what leaves.", "reaction_energy_with_the_by_product_adsorbed_eV": {"r²SCAN+rVV10": 0.46, "rev-vdW-DF2": 0.54, "optB88-vdW": 0.43, "spread": "0.11 eV (24%)"}, "reaction_energy_with_the_by_product_in_the_gas_eV": {"r²SCAN+rVV10": 2.62, "rev-vdW-DF2": 2.28, "optB88-vdW": 2.14, "spread": "0.48 eV (18%)"}, "vibrations": "calculated", "log10_rate_per_molecule_per_second": {"r²SCAN+rVV10": [-20.6, -14.6, -10.6], "rev-vdW-DF2": [-16.6, -12.3, -10.0], "optB88-vdW": [-16.1, -12.6, -10.3], "spread": [4.5, 2.3, 0.6]}, "notes_on_the_results": {"doubts": ["The layer is crowded, in that its weakest molecule gains 1.6 eV less than a lone one in r²SCAN+rVV10. Any one molecule's loss can relieve that, so a fast loss may only thin the layer."]}}}, "HfO₂": {"no_layer": "No layer was built, since by r²SCAN+rVV10 the whole molecule leaves within a second even at 100 °C, and no reaction that was found would leave a lasting product within an hour at 1 kPa and up to 400 °C."}}, "precursor_on_a_full_layer": {"Pt(111)": {"cell": "1.67 nm², with 175 atoms in the slab and its layer, 2×2 k-points and a cutoff of 570 eV", "not_searched": ["No attack on the inhibitor was searched, since none of the usual sorts suits it and this precursor."], "whole_molecule": {"held_by": "no bond or hydrogen bond, going by distances", "shortest_distances_Å": {"its H to an inhibitor's H": 2.07}, "height_of_its_Hf_above_the_undisturbed_layer's_highest_heavy_atom_Å": 3.0, "bader_charge_of_the_bound_molecule_e": 0.01, "binding_energy_eV": {"r²SCAN+rVV10": -0.78, "rev-vdW-DF2": -0.66, "optB88-vdW": -0.96, "spread": "0.30 eV (38%)"}, "vibrations": "estimated", "desorption": {"log10_prefactor_per_second_at_250_C": 19.1, "log10_rate_constant_per_second": {"r²SCAN+rVV10": [11.1, 12.6, "at once"], "rev-vdW-DF2": [12.6, "at once", "at once"], "optB88-vdW": [9.0, 11.0, 12.3], "spread": [3.6, null, null]}}}, "fastest_reaction_by_r²SCAN+rVV10_at_250_C": {"equation": "Hf(NMe₂)₄ → C₈H₂₃HfN₄* + H*, by C–H scission", "doubts": ["Some of these results are doubtful; see the notes after them."], "sort": "scission of one of its C–H bonds", "lengths_at_its_top_Å": {"C–H, parting": 1.81}, "barrier_eV": {"r²SCAN+rVV10": 1.41, "rev-vdW-DF2": 1.48, "optB88-vdW": 1.49, "spread": "0.08 eV (6%)"}, "top_eV": {"r²SCAN+rVV10": 0.62, "rev-vdW-DF2": 0.83, "optB88-vdW": 0.53, "spread": "0.30 eV (48%)"}, "reaction_energy_eV": {"r²SCAN+rVV10": 0.27, "rev-vdW-DF2": 0.46, "optB88-vdW": 0.19, "spread": "0.27 eV (100%)"}, "vibrations": "estimated", "log10_prefactor_per_second_at_250_C": 11.2, "notes_on_the_results": {"doubts": ["By r²SCAN+rVV10 at 250 °C its H could return within a second, so its rate holds only if that H is carried off.", "Its product has a HfC₈H₂₃N₄ with no bond to the face or the layer. Whether that would stay wasn't calculated."]}}, "log10_rate_of_the_fastest_reaction_per_site_per_second": {"r²SCAN+rVV10": [-10.8, -9.5, -8.6], "rev-vdW-DF2": [-13.2, -11.5, -10.3], "optB88-vdW": [-9.7, -8.6, -7.9], "spread": [3.5, 2.9, 2.4]}}}, "precursor_on_a_layer_with_one_molecule_missing": {"Pt(111)": {"cell": "1.67 nm², with 160 atoms in the slab and its layer, 2×2 k-points and a cutoff of 570 eV", "not_searched": ["No attack on the inhibitor was searched, since none of the usual sorts suits it and this precursor."], "whole_molecule": {"held_by": "no bond or hydrogen bond, going by distances", "shortest_distances_Å": {"its H to the face's Pt": 2.88}, "height_of_its_Hf_above_the_undisturbed_layer's_highest_heavy_atom_Å": 1.6, "bader_charge_of_the_bound_molecule_e": 0.02, "binding_energy_eV": {"r²SCAN+rVV10": -1.14, "rev-vdW-DF2": -0.9, "optB88-vdW": -1.24, "spread": "0.34 eV (30%)"}, "vibrations": "estimated", "desorption": {"log10_prefactor_per_second_at_250_C": 19.1, "log10_rate_constant_per_second": {"r²SCAN+rVV10": [6.8, 9.2, 10.7], "rev-vdW-DF2": [9.7, 11.5, 12.7], "optB88-vdW": [5.7, 8.3, 10.0], "spread": [4.0, 3.2, 2.7]}}}, "fastest_reaction_by_r²SCAN+rVV10_at_250_C": {"equation": "Hf(NMe₂)₄ → C₈H₂₃HfN₄* + H*, by C–H scission", "doubts": ["Some of these results are doubtful; see the notes after them."], "sort": "scission of one of its C–H bonds", "lengths_at_its_top_Å": {"C–H, parting": 1.82}, "barrier_eV": {"r²SCAN+rVV10": 0.52, "rev-vdW-DF2": 0.54, "optB88-vdW": 0.6, "spread": "0.08 eV (15%)"}, "top_eV": {"r²SCAN+rVV10": -0.63, "rev-vdW-DF2": -0.36, "optB88-vdW": -0.64, "spread": "0.28 eV (44%)"}, "reaction_energy_eV": {"r²SCAN+rVV10": -1.23, "rev-vdW-DF2": -0.81, "optB88-vdW": -1.06, "spread": "0.42 eV (34%)"}, "vibrations": "estimated", "log10_prefactor_per_second_at_250_C": 12.2, "notes_on_the_results": {"doubts": ["By r²SCAN+rVV10 at 250 °C its H could return within a second, so its rate holds only if that H is carried off."]}}, "log10_rate_of_the_fastest_reaction_per_site_per_second": {"r²SCAN+rVV10": [4.1, 3.4, 2.4], "rev-vdW-DF2": [1.8, 0.9, 0.3], "optB88-vdW": [4.1, 3.5, 2.5], "spread": [2.3, 2.6, 2.2]}, "other_reactions": [{"equation": "Hf(NMe₂)₄ → Hf(NMe₂)₃* + NMe₂*", "doubts": ["Some of these results are doubtful; see the notes after them."], "r²SCAN+rVV10": {"reaction_energy_eV": 0.38}, "notes_on_the_results": {"doubts": ["At 250 °C its product mostly falls back.", "Its saddle wasn't followed down to the reactants and the products."]}}]}}, "comparison": {"about": "These are calculated steps on ideal slabs, and no forecast of whether or where a film grows, even where the methods agree. A rule that we built on such steps called 22 of 50 published cases of selective deposition rightly (44%), where always saying “no selectivity” gets 25. What follows comes from the same states as the rates above. The precursor's uptake is how often an empty site gains it for at least a second. Where the bound molecule stays that long, every collision is assumed to count, less any that a calculated saddle before that state turns back. Otherwise it's the collisions times the chance of its likeliest reaction that leaves its central atom there. It has a range where a product can fall back or carry that atom off, or where the whole molecule, if it ignored its neighbours, would fill most sites but leaves within a second, as the further step that uses that state up takes a second or no time. Where r²SCAN+rVV10 has a by-product leave within that second, its calculated exit is the further step, and gives no range. By our own criterion the inhibitor stays where a lone molecule takes the layer's form within 100 s at 100 Pa, and then can't return to the gas within a second. A form that loses an H to a metal, or an acidic one to a bare metallic nitride's N or a metal's adsorbed O (whose hop to the metal is assumed), stays instead unless it's over 0.2 eV uphill in free energy, with that H adsorbed or gone as H₂ at 0.1 Pa, and always where we lack the H's energy. The layer is then taken to be complete, unless heat removes one of its molecules, or takes one over the top of a scission on a metal (other than a β hydrogen's), within a second, which may only thin it, and the precursor then has no rate. Nor has it where a form that wouldn't last crosses such a top, or loses one of two fragments other than H, sooner than it returns to the gas. Otherwise, where no form stays the surface is taken to be clean, though a few molecules may still break there, and where only another form does, whose layer wasn't calculated, the precursor has no rate. A layer is full by our own cut-off on what a further molecule gains, and a missing molecule's site is as it was before the inhibitor came. Further bonds, cross-links and reactions of a molecule's leftover ligands are left out, and only a few sorts of loss were searched. A form that has given off a by-product is assumed not to return, though on a hydroxylated oxide it might, by taking a neighbouring OH's proton.", "the_inhibitor's_fate": {"Pt(111)": {"note": "These leave out its decomposition, which has no calculated rate.", "r²SCAN+rVV10": ["stays unless it decomposes", "stays unless it decomposes", "stays unless it decomposes"], "rev-vdW-DF2": ["stays unless it decomposes", "stays unless it decomposes", "stays unless it decomposes"], "optB88-vdW": ["stays unless it decomposes", "stays unless it decomposes", "stays unless it decomposes"]}, "HfO₂": {"r²SCAN+rVV10": ["reacts too slowly to stay", "reacts too slowly to stay", "reacts too slowly to stay"], "rev-vdW-DF2": ["reacts too slowly to stay", "reacts too slowly to stay", "reacts too slowly to stay"], "optB88-vdW": ["reacts too slowly to stay", "reacts too slowly to stay", "reacts too slowly to stay"], "HSE06-D3(BJ)": ["reacts too slowly to stay", "reacts too slowly to stay", "reacts too slowly to stay"], "ωB97M-V": ["reacts too slowly to stay", "reacts too slowly to stay", "reacts too slowly to stay"]}}, "log10_of_the_precursor's_uptake_on_Pt(111)_over_that_on_HfO₂": {"without the inhibitor": {"r²SCAN+rVV10": [0.0, 0.0, 0.0], "rev-vdW-DF2": [0.0, 0.0, 0.2], "optB88-vdW": [0.0, 0.0, 0.0], "spread": [0.0, 0.0, 0.2]}}, "at_250_C": {"the inhibitor": "By r²SCAN+rVV10, on Pt(111) the inhibitor stays unless it decomposes, and on HfO₂ it reacts too slowly to stay. On Pt(111) no rate is given for the layer's loss by heat.", "without the inhibitor": "By r²SCAN+rVV10, on Pt(111) the precursor binds by 4.3 eV and stays, and is assumed to be taken up at every collision, which is an upper limit, as any barrier on its way in is left out. On HfO₂ the precursor is taken up by reacting (O–H* + Hf(NMe₂)₄ → O–Hf(NMe₂)₃* + HNMe₂), at about 10^4 s⁻¹. Its calculated uptake is within tenfold on the two by all 3 methods. It's over 1 s⁻¹ on both by all 3 methods."}}, "run_times": {"about": "Measured hours of all the calculations that this pair draws on, most of which other records share. A card is a GPU.", "programs": ["dft", "dft", "PET-MAD-S 1.6.0", "dft-python", "simple-dftd3 1.7"], "r²SCAN+rVV10": {"core_hours": 2557.61}, "rev-vdW-DF2": {"core_hours": 204.83}, "optB88-vdW": {"core_hours": 247.17}, "HSE06-D3(BJ)": {"core_hours": 7.58, "card_hours": 0.09}, "ωB97M-V": {"core_hours": 21.6, "card_hours": 0.2}, "searches, and other runs": {"core_hours": 559.75, "card_hours": 0.23}}}